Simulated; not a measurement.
{"formula": "Lu(SeO3)F", "space_group": "P2_1/c", "property": "effective masses", "method": {"name": "r²SCAN without spin–orbit coupling or phonons, as the bare bands' conductivity masses, averaged over each edge's carriers at 300 K", "program": "The DFT code and BoltzTraP2 26.3.1", "known_error": "We have no test on bands as narrow as its holes', whose masses depend strongly on the functional, and whose real carriers often hop as small polarons, while in our tests the electrons' masses of 12 semiconductors were 8% off HSE06's."}, "notes": ["A carrier's mass is the harmonic mean over directions.", "The distance to the next band is the least at one k-point, among the states within 0.1 eV of the edge.", "Spin–orbit coupling on its heavy atoms can change the masses markedly.", "r²SCAN puts lutetium's filled 4f level too high, so it may form the valence top here or mix into it, where a real crystal's doesn't.", "Coordinates of k are in the reciprocal axes of the conventional cell.", "The remaining notes are on the crystal's structure and ground state.", "The gap in r²SCAN is typically 20 to 30% too narrow, by our tests."], "caution": "Some of these results are doubtful; see the notes after them.", "structure": {"cell": {"a": 6.493, "b": 6.845, "c": 7.071, "beta": 98.32}, "sites": [["Lu", "4e", 0.137, 0.1407, 0.3255], ["Se", "4e", 0.3538, 0.6195, 0.2897], ["O", "4e", 0.1746, 0.0302, 0.6476], ["O", "4e", 0.1773, 0.6923, 0.7788], ["O", "4e", 0.4813, 0.1853, 0.3619], ["F", "4e", 0.1625, 0.119, 0.0259]], "relaxed_in": "r²SCAN", "starting_structure": "a calculated one from the Materials Project"}, "values": {"electron_mass_mₑ": 1.6, "electron_masses_by_direction_mₑ": {"at 10° from the normal to the bc plane": 1.0, "along b": 1.7, "at 10° from c": 3.6}, "electron_density_of_states_mass_mₑ": 2.9, "effective_density_of_conduction_states_at_300_K_per_cm3": 1.2e+20, "conduction_bottom_at": "zone-boundary point k = (0, 0.5, 0.5)", "distance_to_the_next_conduction_band_eV": 0.0, "hole_mass_mₑ": 3.2, "hole_masses_by_direction_mₑ": {"at 17° from the normal to the ab plane": 1.4, "along b": 8.4, "at 17° from a": 9.4}, "hole_density_of_states_mass_mₑ": 7.6, "effective_density_of_valence_states_at_300_K_per_cm3": 5.3e+20, "valence_top_at": "near k = (0.2, 0, −0.16)", "distance_to_the_next_valence_band_eV": 0.0}, "ground_state": {"method": "r²SCAN", "program": "dft", "energy_above_hull_meV_per_atom": 6, "magnetic_order": "none"}, "notes_on_the_results": {"notes": ["Two bands meet at the conduction bottom, to within 5 meV.", "HSE06 puts the valence top at Γ, so the holes' masses may differ from these."]}, "run_times": {"this_property": ["r²SCAN single point with band energies, 5 runs (24 atoms, 36 k-points): from 10 s (bands at 55 k-points) to 54 s (bands at 320 k-points) on 16 vCPUs (AMD EPYC), summing to 2.9 min.", "r²SCAN single point with band energies, 2 runs (24 atoms, 36 k-points): 18 s (bands at 1 k-point) and 26 s (bands at 14 k-points) on 4 vCPUs (AMD EPYC).", "BoltzTraP2, band interpolation and Boltzmann transport (24 atoms, 8 bands, 577 irreducible k-points): 21 s on 4 vCPUs (AMD EPYC).", "Together these used 51 vCPU-minutes."]}}